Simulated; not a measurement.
{"formula": "LiPaNS", "space_group": "R-3m", "property": "refractive index and optical absorption", "method": {"name": "r²SCAN by independent particles, moved to HSE06's gap, without excitons, local fields, phonons or spin–orbit coupling", "program": "dft", "known_error": "We have no test on magnets, and in our tests on 54 other crystals with direct gaps over 1.2 eV, it missed the refractive index measured below the gap by 3% on average."}, "notes": ["In a magnet one shift for all transitions is crude, and those within an ion's own shell, which colour many such crystals, are missing. With Pa, spin–orbit coupling could lower the edge by anything from almost nothing to about 1.2 eV, and no value from this spectrum is corrected for that. If p, d or f levels of Pa form a band edge, spin–orbit coupling mixes them, which can brighten a weak or forbidden transition, though not one that parity forbids. r²SCAN misplaces the f levels of Pa, so the transitions from or to them are unreliable.", "Spin–orbit coupling, which is left out, splits a partly filled f shell, and may change the gap and this spectrum markedly.", "The onsets share the error of HSE06's gap. We have no test on such magnets, and in our tests on four magnetic dioxides of actinides HSE06 missed the measured gap by 0.3 eV on average.", "Coordinates of k are in the reciprocal axes of the conventional cell.", "The remaining notes are on the crystal's structure and ground state.", "Few compounds of Pa have been made, so a missing competing phase is likelier than usual.", "A partly filled 5f shell has several states in r²SCAN, and a calculation can end in one that is up to 0.1 eV per atom above the lowest, with another gap and another ranking of the magnetic orders.", "r²SCAN puts the filled 5f levels of protactinium too high and the empty ones too low, so the real gap may be much wider than r²SCAN's.", "r²SCAN can choose the wrong magnetic order, or give one to a crystal that really has none."], "caution": "Some of these results are doubtful; see the notes after them.", "values": {"refractive_index_at_long_wavelengths": 3.81, "electronic_permittivity": 14.5, "refractive_index_at_589_nm": 2.22, "refractive_index_at_589_nm_by_polarisation": {"across c": 2.22, "along c": 2.26}, "birefringence_at_long_wavelengths": 0.696, "birefringence_at_589_nm": 0.04, "abbe_number": null, "onset_of_direct_absorption_at_1_per_μm_eV": 0.72, "onset_above_band_gap_eV": 0.0, "onset_of_direct_absorption_at_10_per_μm_eV": 0.79, "direct_absorption_at_589_nm_per_μm": 14, "efficiency_of_an_ideal_solar_cell_0.5_μm_thick_by_direct_absorption_percent": 23.6}, "structure": {"cell": {"a": 3.895, "c": 30.383}, "sites": [["Li", "6c", 0, 0, 0.1944], ["Pa", "6c", 0, 0, 0.3793], ["N", "6c", 0, 0, 0.305], ["S", "6c", 0, 0, 0.1121]], "relaxed_in": "r²SCAN", "starting_structure": "a calculated one from the Alexandria database"}, "ground_state": {"method": "r²SCAN", "program": "dft", "energy_above_hull_meV_per_atom": 28, "magnetic_order": "antiferromagnetic"}, "notes_on_the_results": {"notes": ["Every transition is moved up by 0.10 eV, which makes the least direct gap 0.72 eV, as in HSE06. That is also its band gap, to within 0.02 eV.", "The transition across r²SCAN's least direct gap, at the zone-boundary point k = (0.5, 0, 0.5), is weak: its Kane energy 2|p|²/m is 0.05 eV, as a mean over polarisations (0.07 across c and 0.02 along c). No transition at that point up to 3.0 eV higher has a mean Kane energy of 1 eV. But absorption is strong just above that gap, so the transition across the least direct gap doesn't describe the edge.", "Up to 8 eV, the mean ε₂, smoothed by 0.1 eV, has peaks of 21 at 0.9 eV, 2.5 at 2.6 eV and 7.7 at 4.0 eV.", "Light of 589 nm lies above the direct gap, so the index there is the real part of a complex one, which we haven't tested and which can change fast with the wavelength. The mean index rises by 1.0958 from 656 to 486 nm, for an Abbe number of 1.1, which doesn't count, since the crystal absorbs at or near those wavelengths.", "Sunlight (AM1.5G) offers 59.9 mA/cm² above the band gap of 0.71 eV, of which a film 500 nm thick on a mirror, with no reflection at its front, absorbs 58.5. With only the radiative loss of a perfect absorber with that gap, a film's efficiency would be 23.6%.", "The remaining notes are on the crystal's structure and ground state.", "The ground state's moments on protactinium are the spins alone, without the orbital moments that spin–orbit coupling brings. The real moments on protactinium, and their order, may be quite different, or they may vanish."]}, "run_times": {"this_property": ["HSE06 single point with band energies, 2 runs (8 atoms, 64 k-points, bands at 4 k-points, spin-polarised): 2.3 to 2.9 min each on 16 vCPUs (Intel Xeon).", "PBEsol+U single point, 2 runs (8 atoms, 25 k-points, spin-polarised): 13 s each on 4 vCPUs (Intel Xeon).", "PBEsol+U search for the lowest filling of the orbitals (8 atoms, 25 k-points, spin-polarised, light settings): 20 s on 4 vCPUs (Intel Xeon).", "r²SCAN single point with independent-particle optics, 2 runs (8 atoms, 432 k-points, spin-polarised): 2.2 min (1 k-point for the optics, 36 empty bands) and 29 min (52 empty bands, k·p interpolation between the k-points) on 4 vCPUs (Intel Xeon).", "Together these used 3.5 vCPU-hours."]}}